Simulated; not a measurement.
{"formula": "AcGeIrO6", "space_group": "P-31c", "property": "electric field gradients and quadrupole couplings", "method": {"name": "r²SCAN", "program": "dft", "known_error": "These runs use the DFT code's usual PAW data, as the ground state did."}, "notes": ["The gradients are for atoms at rest. Vzz is the tensor's principal value of largest size. A coupling is the size of eQVzz/h, for the isotope's tabulated quadrupole moment Q (Stone, IAEA, INDC(NDS)-0833, 2021).", "Spin–orbit coupling is left out, which can move the gradients at and beside Ir. In our tests it moved some heavy elements' by next to nothing, and Bi's in Bi₂Se₃ by over half.", "We haven't compared a gradient at Ac with measurement, so the known error doesn't cover it.", "The gradients are those of the magnetic state, whose order, uneven filling of the orbitals or slight distortion can give a site a gradient or an asymmetry that the structure's symmetry forbids. Where it makes a site's atoms differ, the largest is given. An NQR line leaves out the hyperfine field of that order, which would split it.", "The gradient at Ir depends on how its open d shell is filled, which spin–orbit coupling, left out here, can change. In our tests on four salts of Fe with nearly degenerate d orbitals, the splittings were mostly 1.6 to 3 times too large.", "The remaining notes are on the crystal's structure and ground state.", "The ground state's two gaps alone don't show whether spin–orbit coupling has inverted the bands.", "With spin–orbit coupling a gap in r²SCAN is usually too narrow, unless the bands are inverted, so it needn't be nearer the real one than the gap without.", "The magnetic orders were compared without spin–orbit coupling, which is strong on Ir, and can change which is lowest.", "r²SCAN can choose the wrong magnetic order, or give one to a crystal that really has none."], "caution": "Some of these results are doubtful; see the notes after them.", "structure": {"cell": {"a": 5.138, "c": 10.731}, "sites": [["Ac", "2b", 0, 0, 0], ["Ge", "2c", "1/3", "2/3", 0.25], ["Ir", "2d", "2/3", "1/3", 0.25], ["O", "12i", 0.0091, 0.386, 0.1497]], "relaxed_in": "r²SCAN", "starting_structure": "a calculated one from the Alexandria database"}, "values": {"sites": {"Ac": {"Vzz_1e21_V_per_m2": -23.8, "asymmetry": 0.0}, "Ge": {"Vzz_1e21_V_per_m2": 1.46, "asymmetry": 0.0, "isotope": "73Ge", "quadrupole_coupling_size_MHz": 6.94, "highest_NQR_line_MHz": 1.16}, "Ir": {"Vzz_1e21_V_per_m2": -34.2, "asymmetry": 0.0, "Vzz_axis": "along c", "isotope": "191Ir", "quadrupole_coupling_size_MHz": 674, "highest_NQR_line_MHz": 337}, "O": {"Vzz_1e21_V_per_m2": 7.09, "asymmetry": 0.83, "isotope": "17O", "quadrupole_coupling_size_MHz": 4.39, "highest_NQR_line_MHz": 1.19}}}, "ground_state": {"method": "r²SCAN", "program": "dft", "energy_above_hull_meV_per_atom": 15, "magnetic_order": "antiferromagnetic"}, "notes_on_the_results": {"notes": ["By Löwdin's projections in the DFT code, Ir's d orbitals hold 6.74 electrons, and dxy + dx²−y² − (dxz + dyz)/2 − dz² is −0.45, with z along the axis of Vzz. These counts move charge from anions to cations, so they compare only between sites with like neighbours, and to about 0.03 electron. A positive imbalance makes Vzz more positive, but uneven p orbitals, which aren't counted, often outweigh it.", "The gradient at Ir is less sure than the known error says.", "Where the asymmetry is near 1, Vzz's sign and axis say little.", "The remaining notes are on the crystal's structure and ground state.", "Without a U, the gap in r²SCAN of a compound with moments on an open d shell can be several times too narrow.", "By the formula's charges, its Ir has four 5d electrons, and in an octahedron spin–orbit coupling usually leaves such an ion with no moment (J = 0). So the real crystal may well have no moments on Ir, and no order of them. In our tests K₂OsBr₆ and Ba₂YIrO₆ kept their moments even with the coupling, though both are really non-magnetic (Warzanowski et al., doi:10.1103/PhysRevB.108.125120, 2023; and Hammerath et al., arXiv:1707.06027, 2017)."]}, "run_times": {"this_property": ["r²SCAN single point with electric field gradients (18 atoms, 256 k-points, spin-polarised): 66 s on 4 vCPUs (Intel Xeon).", "r²SCAN single point (18 atoms, 256 k-points, spin-polarised): 51 s on 16 vCPUs (Intel Xeon).", "Together these used 18 vCPU-minutes."]}}